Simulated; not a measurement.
{"material": "La₂Sb on Si(111)", "family": "metallic compounds on silicon and germanium", "design": {"semiconductor": "Si", "face": "(111)", "contact": "La2Sb"}, "name": "La₂Sb on Si(111)", "semiconductor": "Si", "semiconductor_face": "(111)", "contact": "La2Sb", "contact_structure": "relaxed from COD 2106121", "contact_space_group": "I4/mmm", "spin": "none, so any magnetic order is left out", "terminating_element": null, "segregated_element": null, "method": "Periodic cells of alternating semiconductor and contact, each with two interfaces and its own orientation of the contact, which takes the strain. The learned potential PET-MAD chose each cell's endings and arrangement. Our DFT code then relaxed all but the semiconductor's middle in r²SCAN (PAW, 480 eV). A barrier joins r²SCAN's Fermi level to the bulk's HSE06 band edges through the electrostatic potential in that middle, with spin–orbit coupling in the valence edge. It and the interface energy are means of the cell's two interfaces. The interface energy is against the bulk semiconductor and the strained contact, whose strain energy is the learned potential's, at the chemical potentials given, which are in the middle of any range that is left free, and against the pure element for any added atoms. That with no reservoir has each cell at the potentials that favour it least, of those that the two crystals allow. A relaxation has settled once its forces are under 0.12 eV/Å and the next step promises under 0.03 eV, or once they are under 0.35 eV/Å and two steps have gained under 0.03 eV.", "check_against_measurements": {"summary": "This method failed its comparison with measurements on such contacts. Against published barriers of 12 compound contacts on Si and Ge, half of them sputtered nitrides and most with one reading, it was 0.30 eV off (root mean square). The difference between two contacts was 0.36 eV off, which is worse than the 0.26 eV of predicting none, and had the right sign in only 7 of 18 pairs that differ by 0.2 eV or more. Three of the nitrides, including the worst miss, had an amorphous layer at the interface, which the calculation lacks, but it fails without them too. SiGe and interface energies are unchecked. So these values are this method's, and aren't known to be a real contact's.", "properties": {}}, "notes": ["every interface is clean and at 0 K; the search lets the outer 3 to 4 Å of each crystal mix, which for a reactive metal can take up most or all of the contact, as that may be only 11 Å thick", "the search is short and can miss the lowest arrangement, and the barriers have no image lowering or band bending", "the k-mesh is shifted to leave out the zone's centre, so states at a band's very edge aren't sampled; a negative barrier means that the Fermi level lies in the band, and its size is rough", "VASP supplied the band edges' small steps from the k-mesh to the true extrema, and the spin–orbit shift"], "caution": "Some of these results are doubtful; see the notes after them.", "electron_barrier_eV": 0.25, "hole_barrier_eV": 0.87, "hse06_band_gap_eV": 1.12, "interface_energy_J_per_m2": -0.22, "interface_energy_with_no_reservoir_J_per_m2": 0.08, "values_are": "means over the cells", "cells_without_a_result": 0, "barrier_standard_error_eV": 0.14, "barrier_standard_error_is": "from the 0.14 eV by which such a contact's cells usually scatter", "chemical_potentials_against_the_elements_eV": {"Si": 0.0, "La": -0.81, "Sb": -1.62}, "cells": [{"contact_face": "(001)", "contact_strains_percent": [1.2, -2.5], "area_angstrom2": 64.1, "formula": "La27Sb12Si83", "electron_barrier_eV": 0.25, "hole_barrier_eV": 0.87, "interface_energy_J_per_m2": -0.22, "k_mesh": [4, 4, 1], "largest_force_eV_per_angstrom": 0.112, "relaxation_settled": true, "thickest_mixed_layer_angstrom": 1.6, "contact_atoms": 39, "contact_atoms_over_3.6_angstrom_from_the_semiconductors": 24, "structure_from_the_learned_potential": {"lattice_angstrom": [[0.0, 6.662, 0.0], [-9.616, -3.331, 0.0], [-1.084, -0.35, 46.164]], "species": ["Sb", "Sb", "Sb", "Si", "La", "La", "Si", "La", "Si", "La", "Si", "Si", "Si", "Si", "Si", "Si", "Si", "Si", "Si", "Si", "Si", "Si", "Si", "Si", "Si", "Si", "Si", "Si", "Si", "Si", "Si", "Si", "Si", "Si", "Si", "Si", "Si", "Si", "Si", "Si", "Si", "Si", "Si", "Si", "Si", "Si", "Si", "Si", "Si", "Si", "Si", "Si", "Si", "Si", "Si", "Si", "Si", "Si", "Si", "Si", "Si", "Si", "Si", "Si", "Si", "Si", "Si", "Si", "Si", "Si", "Si", "Si", "Si", "Si", "Si", "Si", "Si", "Si", "Si", "Si", "Si", "Si", "Si", "Si", "Si", "Si", "Si", "Si", "Si", "Si", "La", "La", "La", "La", "La", "Sb", "Sb", "Sb", "La", "La", "La", "La", "La", "La", "Sb", "Sb", "Sb", "La", "La", "La", "La", "La", "La", "Sb", "Sb", "Sb", "La", "La", "La", "La", "La", "La"], "cartesian_positions_angstrom": [[-1.465, 1.882, -16.821], [-4.814, -1.424, -16.703], [-7.726, 2.253, -16.538], [-9.365, 0.461, -15.506], [-9.491, 3.336, -13.876], [-5.552, 3.768, -13.777], [-2.828, -0.692, -13.804], [-1.932, 3.151, -13.709], [-4.246, 1.187, -13.735], [-7.2, 0.187, -13.664], [-9.53, -1.106, -11.536], [-7.659, 2.282, -11.506], [-1.964, 5.583, -11.512], [-3.917, 2.133, -11.45], [-5.759, -1.107, -11.324], [-1.902, 3.304, -10.677], [-9.605, 3.344, -10.658], [-7.686, 0.05, -10.572], [-5.777, 3.328, -10.553], [-3.848, -0.035, -10.526], [-1.921, 3.328, -8.296], [-9.612, 3.331, -8.287], [-7.694, 0.019, -8.234], [-5.756, 3.324, -8.214], [-3.824, 0.001, -8.203], [-7.692, -2.218, -7.475], [-0.009, 4.449, -7.472], [-1.903, 1.118, -7.466], [-3.829, 4.437, -7.458], [-5.758, 1.104, -7.447], [-7.693, -2.221, -5.104], [-3.846, 4.442, -5.104], [-5.77, 1.11, -5.104], [0.0, 4.442, -5.104], [-1.923, 1.11, -5.104], [-5.77, -1.11, -4.318], [-1.923, 5.552, -4.318], [-3.846, 2.221, -4.318], [-7.693, 2.221, -4.318], [0.0, 2.221, -4.318], [-5.77, -1.11, -1.963], [-1.923, 5.552, -1.963], [-3.846, 2.221, -1.963], [-7.693, 2.221, -1.963], [0.0, 2.221, -1.963], [-3.846, 0.0, -1.178], [0.0, 6.662, -1.178], [-1.923, 3.331, -1.178], [-5.77, 3.331, -1.178], [-7.693, 0.0, -1.178], [-3.846, 0.0, 1.178], [0.0, 6.662, 1.178], [-1.923, 3.331, 1.178], [-5.77, 3.331, 1.178], [-7.693, 0.0, 1.178], [-1.923, 1.11, 1.963], [-7.693, -2.221, 1.963], [0.0, 4.442, 1.963], [-3.846, 4.442, 1.963], [-5.77, 1.11, 1.963], [-1.923, 1.11, 4.318], [-7.693, -2.221, 4.318], [0.0, 4.442, 4.318], [-3.846, 4.442, 4.318], [-5.77, 1.11, 4.318], [0.0, 2.221, 5.104], [-5.77, -1.11, 5.104], [-7.693, 2.221, 5.104], [-1.923, 5.552, 5.104], [-3.846, 2.221, 5.104], [-9.621, -1.111, 7.461], [-1.929, 5.552, 7.461], [-5.776, -1.114, 7.462], [-3.85, 2.218, 7.465], [-7.698, 2.218, 7.465], [-5.775, 3.328, 8.245], [-3.854, -0.004, 8.243], [-1.926, 3.333, 8.244], [-7.699, -0.004, 8.244], [-9.623, 3.331, 8.244], [-1.92, 3.337, 10.588], [-5.782, 3.327, 10.589], [-3.865, -0.013, 10.587], [-0.025, 0.006, 10.588], [-7.698, -0.012, 10.587], [-5.782, 1.094, 11.458], [-1.965, 1.116, 11.461], [-9.599, 1.117, 11.462], [-3.845, 4.431, 11.477], [-7.719, -2.23, 11.478], [-5.781, 3.364, 13.666], [-1.806, 3.322, 13.694], [-0.143, -0.007, 13.694], [-7.643, -0.011, 13.73], [-3.924, -0.012, 13.73], [-2.553, 1.547, 16.366], [-9.015, 1.547, 16.361], [-5.787, -1.513, 16.395], [-2.591, 4.942, 17.104], [-8.973, -1.718, 17.125], [-5.781, 1.698, 17.133], [-8.988, 1.629, 19.677], [-5.791, -1.674, 19.701], [-2.558, 1.624, 19.684], [-2.59, 4.956, 20.393], [-8.983, -1.701, 20.452], [-5.77, 1.642, 20.392], [-4.2, 3.283, 22.979], [-1.008, -0.122, 22.966], [-7.362, 0.081, 22.979], [-4.176, -0.018, 22.978], [-0.976, 3.394, 22.966], [-7.336, 3.212, 22.984], [-2.576, 4.954, 25.567], [-8.981, -1.677, 25.465], [-5.784, 1.626, 25.619], [-5.784, -1.708, 26.246], [-2.569, 1.628, 26.187], [-8.983, 1.673, 26.285], [-2.7, 4.949, 28.984], [-8.986, -1.616, 28.794], [-5.678, 1.535, 29.114]]}, "structure_relaxed_in_r2scan": {"lattice_angstrom": [[0.0, 6.662, 0.0], [-9.616, -3.331, 0.0], [-1.082, -0.435, 46.089]], "species": ["Sb", "Sb", "Sb", "Si", "La", "La", "Si", "La", "Si", "La", "Si", "Si", "Si", "Si", "Si", "Si", "Si", "Si", "Si", "Si", "Si", "Si", "Si", "Si", "Si", "Si", "Si", "Si", "Si", "Si", "Si", "Si", "Si", "Si", "Si", "Si", "Si", "Si", "Si", "Si", "Si", "Si", "Si", "Si", "Si", "Si", "Si", "Si", "Si", "Si", "Si", "Si", "Si", "Si", "Si", "Si", "Si", "Si", "Si", "Si", "Si", "Si", "Si", "Si", "Si", "Si", "Si", "Si", "Si", "Si", "Si", "Si", "Si", "Si", "Si", "Si", "Si", "Si", "Si", "Si", "Si", "Si", "Si", "Si", "Si", "Si", "Si", "Si", "Si", "Si", "La", "La", "La", "La", "La", "Sb", "Sb", "Sb", "La", "La", "La", "La", "La", "La", "Sb", "Sb", "Sb", "La", "La", "La", "La", "La", "La", "Sb", "Sb", "Sb", "La", "La", "La", "La", "La", "La"], "cartesian_positions_angstrom": [[-1.47, 1.954, -16.812], [-4.841, -1.31, -16.637], [-7.796, 2.285, -16.649], [-9.263, 0.679, -15.298], [-9.538, 3.364, -13.885], [-5.586, 3.815, -13.775], [-2.943, -0.726, -13.771], [-1.893, 3.217, -13.736], [-4.142, 1.292, -13.725], [-6.961, 0.17, -13.713], [-9.532, -1.093, -11.541], [-7.669, 2.275, -11.536], [-1.985, 5.597, -11.5], [-3.909, 2.152, -11.45], [-5.775, -1.128, -11.266], [-1.892, 3.317, -10.667], [-9.606, 3.356, -10.653], [-7.701, 0.048, -10.574], [-5.799, 3.312, -10.538], [-3.862, -0.021, -10.524], [-1.922, 3.332, -8.289], [-9.62, 3.342, -8.284], [-7.701, 0.035, -8.234], [-5.766, 3.318, -8.202], [-3.831, -0.002, -8.196], [-7.698, -2.209, -7.479], [-0.015, 4.458, -7.472], [-1.913, 1.12, -7.462], [-3.834, 4.427, -7.459], [-5.76, 1.101, -7.44], [-7.693, -2.221, -5.104], [-3.846, 4.442, -5.104], [-5.77, 1.11, -5.104], [0.0, 4.442, -5.104], [-1.923, 1.11, -5.104], [-5.77, -1.11, -4.318], [-1.923, 5.552, -4.318], [-3.846, 2.221, -4.318], [-7.693, 2.221, -4.318], [0.0, 2.221, -4.318], [-5.77, -1.11, -1.963], [-1.923, 5.552, -1.963], [-3.846, 2.221, -1.963], [-7.693, 2.221, -1.963], [0.0, 2.221, -1.963], [-3.846, 0.0, -1.178], [0.0, 6.662, -1.178], [-1.923, 3.331, -1.178], [-5.77, 3.331, -1.178], [-7.693, 0.0, -1.178], [-3.846, 0.0, 1.178], [0.0, 6.662, 1.178], [-1.923, 3.331, 1.178], [-5.77, 3.331, 1.178], [-7.693, 0.0, 1.178], [-1.923, 1.11, 1.963], [-7.693, -2.221, 1.963], [0.0, 4.442, 1.963], [-3.846, 4.442, 1.963], [-5.77, 1.11, 1.963], [-1.923, 1.11, 4.318], [-7.693, -2.221, 4.318], [0.0, 4.442, 4.318], [-3.846, 4.442, 4.318], [-5.77, 1.11, 4.318], [0.0, 2.221, 5.104], [-5.77, -1.11, 5.104], [-7.693, 2.221, 5.104], [-1.923, 5.552, 5.104], [-3.846, 2.221, 5.104], [-9.614, -1.107, 7.46], [-1.92, 5.554, 7.46], [-5.769, -1.115, 7.457], [-3.842, 2.221, 7.464], [-7.696, 2.217, 7.464], [-5.769, 3.323, 8.236], [-3.846, -0.008, 8.23], [-1.916, 3.335, 8.242], [-7.69, -0.009, 8.239], [-9.616, 3.336, 8.243], [-1.902, 3.354, 10.588], [-5.764, 3.314, 10.574], [-3.852, -0.015, 10.568], [-0.0, 0.025, 10.59], [-7.681, -0.012, 10.58], [-5.762, 1.087, 11.441], [-1.961, 1.122, 11.443], [-9.567, 1.135, 11.47], [-3.834, 4.426, 11.468], [-7.681, -2.238, 11.484], [-5.716, 3.37, 13.657], [-1.776, 3.356, 13.678], [-0.168, 0.046, 13.687], [-7.607, -0.015, 13.696], [-3.918, 0.006, 13.695], [-2.549, 1.548, 16.349], [-9.015, 1.542, 16.315], [-5.78, -1.488, 16.382], [-2.596, 4.878, 16.996], [-8.95, -1.763, 17.044], [-5.805, 1.762, 17.004], [-8.991, 1.655, 19.597], [-5.811, -1.721, 19.647], [-2.549, 1.633, 19.636], [-2.596, 4.968, 20.336], [-8.986, -1.688, 20.468], [-5.763, 1.618, 20.355], [-4.151, 3.315, 22.913], [-0.995, -0.176, 22.91], [-7.361, 0.137, 22.917], [-4.242, -0.121, 22.909], [-1.071, 3.392, 22.901], [-7.302, 3.214, 22.928], [-2.59, 4.956, 25.492], [-8.984, -1.674, 25.37], [-5.782, 1.618, 25.529], [-5.79, -1.718, 26.212], [-2.586, 1.646, 26.125], [-8.987, 1.662, 26.199], [-2.697, 4.908, 28.969], [-9.036, -1.596, 28.798], [-5.679, 1.596, 29.072]]}}], "notes_on_the_results": {"notes": ["in its cell the two crystals have mixed, so the interface isn't abrupt: the barrier there is that of the mixed layer found, and not of the contact's own crystal and face, and the interface energy includes the heat of that reaction, as far as this thin cell and short search let it go", "the search could add or remove atoms at the chemical potentials given, as if from a reservoir, and the interface energy includes what that gained; had the two crystals been their only source, with pure elements left over, the same cells would give 0.08 J/m², or less if those elements reacted in turn"]}, "run_times": ["structure search with the learned potential PET-MAD (122 atoms): 646 s on 16 vCPUs (AMD EPYC).", "r²SCAN relaxation in our DFT code (122 atoms): 351 s on 16 vCPUs (Intel Xeon).", "r²SCAN single point in our DFT code (122 atoms): 513 s on 16 vCPUs (AMD EPYC)."]}